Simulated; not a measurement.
{"formula": "Sr5Si2N6", "space_group": "C2/c", "property": "elastic stiffness", "method": {"name": "r²SCAN, from the stresses under strains of about 1% with the atoms relaxed, at 0 K", "program": "dft", "known_error": "In our tests of r²SCAN on semiconductors and insulators without moments, the bulk modulus was typically 6% from the measured one (167 crystals), and the shear modulus 4%, mostly too high (57)."}, "notes": ["The constants are the independent ones, in Voigt's notation, with x along a and y in the plane of a and b.", "The first three moduli are a polycrystal's, as Hill's means of Reuss's and Voigt's bounds, and they give the sound speeds and the Debye temperature. The hydrostatic bulk modulus is a single crystal's, in the limit of zero pressure. The minimum conductivity is Cahill's estimate of what vibrations alone would carry in the same solid fully disordered, at high temperature, and isn't the crystal's.", "An elastically stable crystal can still have unstable vibrations.", "The remaining notes are on the crystal's structure and ground state.", "The gap in r²SCAN is typically 20 to 30% too narrow, by our tests."], "caution": "The crystal's structure or ground state is in some doubt; see the notes after the results.", "values": {"bulk_modulus_GPa": 89.6, "shear_modulus_GPa": 41.7, "young_modulus_GPa": 108, "poisson_ratio": 0.3, "elastically_stable": true, "elastic_constants_GPa": {"C11": 165, "C12": 67.2, "C13": 50.5, "C22": 103, "C23": 75.1, "C33": 171, "C44": 48.7, "C55": 51.8, "C66": 41.5, "C15": -0.6, "C25": -4.1, "C35": -19.8, "C46": -9.3}, "density_g_per_cm3": 4.45, "hydrostatic_bulk_modulus_GPa": 87.5, "bulk_modulus_bounds_GPa": [87.5, 91.6], "shear_modulus_bounds_GPa": [38.6, 44.8], "universal_anisotropy_index": 0.85, "bulk_over_shear_modulus": 2.15, "young_moduli_along_x_y_z_GPa": [121, 56.2, 110], "linear_compressibilities_along_x_y_z_per_TPa": [2.8, 6.12, 2.51], "longitudinal_sound_speed_km_per_s": 5.71, "transverse_sound_speed_km_per_s": 3.06, "mean_sound_speed_km_per_s": 3.42, "debye_temperature_K": 399, "minimum_lattice_thermal_conductivity_W_per_m_K": 1.0}, "structure": {"cell": {"a": 10.138, "b": 6.47, "c": 13.371, "beta": 100.31}, "sites": [["Sr", "4e", 0, 0.1136, 0.25], ["Sr", "8f", 0.0596, 0.2359, 0.9955], ["Sr", "8f", 0.155, 0.4233, 0.7145], ["Si", "8f", 0.2247, 0.3649, 0.4258], ["N", "8f", 0.0653, 0.4485, 0.3745], ["N", "8f", 0.1525, 0.055, 0.6437], ["N", "8f", 0.2226, 0.083, 0.4416]], "relaxed_in": "r²SCAN", "starting_structure": "a calculated one from the Materials Project"}, "ground_state": {"method": "r²SCAN", "program": "dft", "energy_above_hull_meV_per_atom": 0, "magnetic_order": "none"}, "notes_on_the_results": {"notes": ["The remaining notes are on the crystal's structure and ground state.", "Learned potentials relaxed some other structures of this formula and put them higher, and DFT didn't calculate them, so one may still be lower."]}, "run_times": {"this_property": ["r²SCAN relaxation in a fixed cell for the elastic constants, 3 runs (26 atoms, 50 k-points): from 61 s (4 steps) to 1.8 min (5 steps) on 4 vCPUs (Intel Xeon), summing to 4.2 min.", "r²SCAN relaxation in a fixed cell for the elastic constants, 5 runs (26 atoms, 50 k-points): from 12 s (4 steps) to 23 s (5 steps) on 16 vCPUs (AMD EPYC), summing to 86 s.", "r²SCAN relaxation in a fixed cell for the elastic constants (26 atoms, 50 k-points, 3 steps): 3 s on one H100 GPU.", "Together these used 40 vCPU-minutes and 3 s of an H100."]}}